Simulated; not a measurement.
{"formula": "LuCuO3", "space_group": "Pnma", "property": "vacancy", "of": {"defect": "O vacancy", "site": ["O", "8d", 0.1544, 0.5522, 0.7026], "charge": 0}, "method": {"name": "r²SCAN supercell, relaxed in a fixed cell", "program": "dft", "known_error": "In 25 pure metals the vacancy's energy was 0.3 eV from the measured one on average and up to 1.1 eV off, and O's in twelve oxides 0.8 eV and up to 1.9; no alloy or metallic compound was checked, and of magnetic compounds only two oxides, whose O vacancies were 0.3 and 0.9 eV too high."}, "notes": ["It is in a supercell of 80 atoms that repeats every 10.3 Å.", "This functional tends to spread electrons that may really be localised, with a distortion and a deep level, and no starting structure was made to localise a single one.", "Only the neutral defect was calculated, though in a crystal with a gap a charged one may cost less.", "An element's sites are numbered in the order in which the structure lists them."], "caution": "Some of these results are doubtful; see the notes after them.", "structure": {"cell": {"a": 6.124, "b": 6.878, "c": 5.133}, "sites": [["Lu", "4c", 0.1036, 0.25, 0.4763], ["Cu", "4a", 0, 0, 0], ["O", "4c", 0.4499, 0.25, 0.6274], ["O", "8d", 0.1544, 0.5522, 0.7026]], "relaxed_in": "r²SCAN", "starting_structure": "a calculated one from the Open Quantum Materials Database"}, "values": {"formation_energy_with_its_atom_put_in_its_element_eV": 1.57, "the_same_with_no_atom_moved_eV": 2.71, "element_as": "O₂ molecules", "change_of_net_moment_muB": 0.1}, "ground_state": {"method": "r²SCAN", "program": "dft", "energy_above_hull_meV_per_atom": 47, "magnetic_order": "none"}, "notes_on_the_results": {"notes": ["Of the sites that DFT relaxed, the cheapest is O2.", "Relaxing moves the nearest atom, Cu, by 0.06 Å outwards.", "The crystal's gap in r²SCAN is 0.43 eV, and the vacancy leaves 1.0 electrons in it, about 0.2 eV above the valence band, and 1.0 electrons in the conduction band or near it. Further filled levels lie up to about 0.1 eV above the valence band. Electrons or holes crowd the band of so small a cell, and an estimate of that, 0.11 eV, has been taken off the energy. Even so, the vacancy's energy can lie 0.5 eV from a lone one's.", "A learned potential (PET-OMat) gave DFT its first guesses, and found no other low minimum by pushing the atoms around this vacancy. From the undistorted crystal, DFT reached the same energy. Also relaxed: O1, 0.54 eV higher (its largest move is O's 0.20 Å and its highest filled level lies about 0.3 eV above the valence band).", "The crystal lies above a mixture that has elemental O, so O's chemical potential in it may be above the element's, which would raise the energy by as much.", "The remaining notes are on the crystal's structure and ground state.", "Learned potentials relaxed some other structures of this formula and put them higher, and DFT didn't calculate them, so one may still be lower.", "In r²SCAN, a gap as narrow as this crystal's is often half the real one, or less."]}, "run_times": {"this_property": ["The learned potential PET-OMat, relaxations of a supercell with a vacancy (79 atoms, 2 defect positions): 60 s on 16 vCPUs (AMD EPYC).", "r²SCAN relaxation in a fixed cell, 6 runs (16 k-points): from 53 s (79 atoms, 5 steps) to 2.6 min (79 atoms, spin-polarised, 5 steps) on 16 vCPUs (AMD EPYC), summing to 9.8 min.", "r²SCAN single point, 10 runs (79 atoms): from 41 s (16 k-points) to 4.0 min (45 k-points, spin-polarised) on 16 vCPUs (AMD EPYC), summing to 20 min.", "r²SCAN single point, 2 runs (20 atoms): 13 s (64 k-points) and 22 s (180 k-points) on 4 vCPUs (AMD EPYC).", "Together these used 8.3 vCPU-hours.", "Its runs, timed or not, include those on the perfect crystal, but not any shared ones behind its element's energy."]}}